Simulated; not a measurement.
{"formula": "BN", "space_group": "P6_3/mmc", "property": "point defect", "of": {"defect": "C on N's site"}, "method": {"name": "r²SCAN+rVV10 supercell at one k-point, searched from several starting structures in PBEsol, corrected for its size, and set against HSE06's band edges", "program": "VASP 6.6.1, with our DFT code for the band edges and the permittivity, and pydefect 0.10.1 for the correction", "known_error": "Twenty-four acceptors' levels were 0.26 eV from measured ones on average, and mostly too deep, and localised holes were up to 0.8 eV too deep; formation energies were 0.5 eV off for Schottky and Frenkel pairs, nearly all in halides, and a like calculation of neutral oxygen vacancies was 0.8 eV off."}, "notes": ["Charges from +1 to −1 were calculated, in a supercell of 80 atoms whose images lie 9.6 Å apart. There, at one mean-value k-point, away from Γ, VASP relaxed six defect structures with PBEsol, and then, with r²SCAN+rVV10, the best at each charge that the defect held. A relaxation stops, often at its first step in the second functional, once it is predicted to gain under 4 meV more in the first or 8 meV in the second, and that gain is counted. One that runs out of steps may have up to 50 meV left. The size correction (after Kumagai and Oba) uses a static permittivity of 2.6 to 6.0 by axis.", "The remaining notes are on the crystal's structure and ground state.", "The gap in r²SCAN+rVV10 is typically 20 to 30% too narrow, by our tests."], "caution": "Some of these results are doubtful; see the notes after them.", "values": {"host_band_gap_eV": 4.76, "stable_charges": [0, -1], "further_charges_may_be_stable": true, "transition_levels": [{"charges": "0/-1", "above_valence_band_eV": 2.42, "below_conduction_band_eV": 2.35, "kind": "hole localised at the defect"}], "formation_energy_with_fermi_level_at_valence_band_top_eV": {"0": 1.51, "-1": 3.93}, "formation_energy_with_fermi_level_in_mid_gap_eV": 1.51, "growth_for_these_energies": {"favours_the_defect": "most", "chemical_potentials_from_elements_at_0_K_eV": {"C": 0.0, "N": -2.63}, "in_equilibrium_with": ["elemental C", "solid B₄C from the Materials Project"]}, "unpaired_electrons": {"0": 1, "-1": 0}}, "structure": {"cell": {"a": 2.499, "c": 7.006}, "sites": [["B", "2c", "1/3", "2/3", 0.25], ["N", "2b", 0, 0, 0.25]], "relaxed_in": "r²SCAN+rVV10", "starting_structure": "a calculated one from the Materials Project"}, "ground_state": {"method": "r²SCAN+rVV10", "program": "our DFT code", "energy_above_hull_meV_per_atom": 14, "magnetic_order": "none"}, "notes_on_the_results": {"notes": ["The perfect crystal gains by a distortion that a defect or a carrier set off in another calculation, so it is probably unstable at 0 K, and these numbers are for the undistorted form.", "Aligned by the mean electrostatic potential, HSE06's valence-band top lies 0.51 eV below r²SCAN+rVV10's, and its conduction-band bottom 0.26 eV above r²SCAN+rVV10's, whose gap is 3.99 eV with the supercell's settings. Unless it is said below, a deep level stays put while those edges move, so its depth changes by that edge's shift.", "At the level (0/−1) the hole is localised on a single C (one with 3 B neighbours). Its energy is taken from the orbital that it empties, in the distorted cell with that orbital filled, since r²SCAN would spread it out, and moves with the valence-band top from r²SCAN to HSE06. In our tests holes that spread this far over their neighbours came out 0.2 to 0.3 eV too deep in a cell of the usual size. It isn't known whether the defect can turn positive, since no starting structure put a second hole into the first one's distortion.", "At a charge of −1, it has 3 B at 1.46 Å, where N had 3 B at 1.44 Å. At a charge of 0 the defect has the localised hole. 43% of its orbital is on one C, with 12% in all on two B nearby. The C's 3 bonds to B, of 1.46 Å, lengthen by 0.04 Å. Farther out, two N at 3.52 to 3.58 Å move most, by 0.07 Å.", "The following capture's numbers are only for information, and aren't settled, since the carrier is loosely trapped, and in GaN such a one's emission came out 0.8 eV too low. At a charge of 0 the defect can capture an electron from the conduction-band bottom, which frees 2.35 eV. The atoms then move, by 0.6 amu^½ Å in mass-weighted distance, and give 0.34 eV to phonons, so the emission peaks at 2.01 eV. Of that relaxation, 0.13 eV is the correction for the cell's size, mostly for the ions' polarisation beyond it. The motion and its forces are only those within the cell. By the forces that set off that motion, the phonons' mean energy is 161 meV, and so the Huang–Rhys factor is 2.1. That makes the band 0.55 eV wide at half its height in the cold, and 0.55 eV at 300 K. The two states' parabolas cross 2.9 eV up, which is the classical barrier to capture without light. Any error in HSE06's gap passes into these energies.", "These further numbers aren't settled. A state at a charge of +1 isn't counted, since this method can't put a further, loosely held hole on the same footing as the trapped first one. If it is counted, then by r²SCAN+rVV10's own states, at +1, 0 and −1, without the trapped one, (+1/0) lies 0.12 eV above the valence-band top.", "N₂ is taken as no richer than at 1000 K and 1 bar, and all else is at 0 K. With the Fermi level less than 0.84 eV below the conduction-band bottom its energy is below zero, so it would form until it had pushed the Fermi level back.", "Only the nearest neighbours are listed, so longer bonds may be left out. HSE06 often makes so wide a gap too narrow, by a few tenths of an eV or, in the widest, by over 2 eV, so levels may lie further from one edge or both than is given, and one just inside the true gap may be missed. The edges' error also passes into the formation energies of charged states, and of those with a shallow or localised carrier.", "The remaining notes are on the crystal's structure and ground state.", "The crystal lies 14 meV per atom above another structure of this formula, a measured one (COD 9008997) in space group P6_3/mmc too but with its atoms arranged differently."]}, "run_times": {"this_property": ["Our DFT code, r²SCAN single point, 2 runs (4 atoms): 4 s (324 k-points) and 4 s (1,350 k-points) on 4 vCPUs (AMD EPYC).", "Our DFT code, r²SCAN single point with band energies, 4 runs (4 atoms): from 4 s (324 k-points, bands at 154 k-points) to 4 s (576 k-points, bands at 4 k-points) on 4 vCPUs (AMD EPYC), summing to 16 s.", "Our DFT code, HSE06 single point with band energies (4 atoms, 192 k-points, bands at 3 k-points): 6 s on 16 vCPUs (AMD EPYC).", "Our DFT code, r²SCAN DFPT Γ-point phonons, permittivity and Born charges with their ground state (4 atoms, 324 k-points, 324-point k-mesh for the density and further k-points of its own for the field's response): 9 s on 4 vCPUs (AMD EPYC).", "pydefect, finite-size charge corrections, 11 runs: 2 to 3 s each on 4 vCPUs (AMD EPYC), summing to 23 s.", "Its runs, timed or not, include those on the perfect crystal, and any on an element, but not those behind its hull of competing phases."]}}